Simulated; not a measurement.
{"material": "amorphous Ge₂₄Sb₁₉Se₄₄S₁₃", "nominal_atomic_percent": {"Ge": 24.0, "S": 13.0, "Sb": 19.0, "Se": 44.0}, "how_its_cells_were_made": "A learned potential (a NEP) cooled 6 melts of about 100 atoms (starting temperature 1200 K) at 0.7 K/ps, under 0.3 GPa, and another, PET-MAD, annealed them. VASP, in r²SCAN+rVV10 without spin, then relaxed each glass's atoms and volume at 0 K. The melts were cooled under a load, which was chosen to bring six trial glasses near their measured densities. So fast a quench leaves more disorder than a real glass has, and the composition may really crystallise or unmix.", "cell": "Number 3 of 6. One cell's values scatter about the glass's.", "atoms_in_the_cell": {"Ge": 23, "S": 13, "Sb": 18, "Se": 43}, "structure": {"method": "A learned potential's quench, last relaxed in r²SCAN+rVV10 by our DFT code.", "cubic_cell_side_angstrom": 14.233, "positions_angstrom": {"Ge": [[10.98, 13.28, 10.45], [13.02, 2.76, 1.31], [1.84, 5.38, 2.33], [4.83, 7.19, 1.09], [8.98, 6.32, 6.72], [12.64, 0.57, 7.4], [13.42, 6.71, 13.08], [7.47, 6.93, 3.54], [5.32, 0.17, 6.61], [10.77, 2.3, 2.28], [4.31, 6.99, 10.24], [2.37, 2.12, 0.67], [10.08, 2.56, 10.47], [7.58, 8.65, 9.02], [1.23, 2.95, 6.89], [13.87, 10.73, 3.44], [10.59, 8.28, 6.47], [11.89, 11.07, 6.68], [4.56, 0.04, 3.17], [3.87, 8.85, 8.7], [4.97, 1.28, 9.53], [13.65, 5.14, 4.71], [10.52, 4.58, 13.79]], "S": [[13.69, 9.0, 14.2], [1.61, 3.31, 13.19], [9.26, 4.54, 8.05], [11.98, 4.19, 10.15], [6.5, 1.75, 8.04], [3.37, 2.44, 6.65], [7.91, 7.65, 10.99], [6.01, 6.44, 13.57], [1.47, 5.06, 7.58], [13.43, 7.53, 10.88], [7.22, 8.92, 4.55], [10.71, 1.54, 7.92], [5.72, 0.54, 11.48]], "Sb": [[3.74, 4.25, 12.42], [8.44, 11.39, 11.53], [11.29, 6.71, 10.08], [5.79, 8.36, 12.04], [11.64, 9.95, 1.08], [5.47, 4.91, 8.96], [7.58, 9.86, 2.28], [7.87, 13.83, 4.34], [4.21, 12.8, 11.29], [12.38, 0.13, 4.73], [1.59, 9.55, 6.27], [8.28, 0.8, 13.45], [1.65, 12.07, 14.0], [3.46, 10.98, 4.52], [0.09, 10.44, 12.25], [3.74, 4.96, 6.55], [4.41, 0.35, 0.51], [11.61, 3.95, 7.65]], "Se": [[5.83, 10.28, 9.07], [3.5, 3.17, 9.96], [12.63, 12.72, 8.66], [12.33, 6.94, 7.66], [6.0, 1.57, 4.41], [2.7, 13.47, 4.44], [3.18, 3.45, 2.46], [0.2, 2.74, 4.8], [2.61, 10.01, 12.67], [6.18, 12.56, 2.7], [7.02, 12.6, 6.39], [8.84, 3.76, 12.41], [13.67, 5.0, 2.09], [9.83, 4.42, 1.83], [12.3, 8.93, 3.37], [10.55, 2.08, 4.63], [5.13, 9.53, 1.31], [1.56, 6.41, 4.38], [1.97, 13.82, 12.07], [1.79, 9.97, 2.77], [6.35, 2.04, 0.58], [11.06, 11.38, 11.89], [8.26, 5.11, 4.79], [0.36, 0.99, 1.37], [2.37, 6.16, 11.3], [12.84, 12.14, 1.83], [5.43, 5.88, 2.94], [12.55, 3.42, 13.32], [8.72, 13.33, 9.8], [11.66, 0.93, 11.64], [10.92, 6.85, 13.26], [0.17, 1.66, 8.57], [3.72, 13.6, 8.81], [7.54, 12.45, 13.71], [8.72, 7.59, 1.65], [3.79, 8.01, 6.48], [6.79, 7.08, 7.43], [9.65, 9.57, 8.42], [14.07, 11.85, 5.56], [2.52, 6.82, 0.57], [2.04, 10.36, 8.73], [9.9, 0.34, 1.26], [10.56, 12.57, 5.31]]}}, "density": {"method": "The volume that VASP's r²SCAN+rVV10 gave after the learned potential's quench.", "known_error": "It was about 4% under the measured density in 32 chalcogenide glasses and films.", "g_per_cm3": 4.42}, "thermal_conductivity": {"method": "Calculated by the harmonic theory of Allen and Feldman, in r²SCAN+rVV10 without spin, by our plane-wave PAW DFT code. That relaxed the cell's atoms again at its volume, to 0.003 eV/Å, and found its force constants by perturbation theory, at 300 eV and Γ. They were interpolated to 4×4×4 wavevectors, with the long-ranged forces of the Born charges. A mode's diffusivity sums its couplings to the others by the heat flux, and we gave that sum's delta function a Gaussian's standard deviation of 0.43 meV, which is four spacings of the lower half of the modes. The modes have Bose–Einstein statistics, and the structure is frozen at every temperature. Anharmonicity, the long free paths of sound waves, any electrons' heat and a film's interfaces are left out.", "known_error": "It usually reads low, and it failed its check on changes. For about 35 chalcogenide glasses and films at room temperature, it gave a median of about 0.75 of the measured value, and 0.6 to 1.15 for eight in ten. Most bulk selenides read about 0.7, as did Ge₂Sb₂Te₅, the best-measured film, while one laboratory's films and two Te-rich glasses mostly read high. It followed the changes among bulk Ge–Ga–Se glasses, but among like tellurides it did worse than assuming none. Other temperatures are unchecked, and many such glasses soften or crystallise below 600 K.", "at_300_k_w_per_m_k": 0.144, "along_x_y_and_z_at_300_k_w_per_m_k": [0.133, 0.126, 0.172], "by_temperature_w_per_m_k": {"100 K": 0.128, "150 K": 0.137, "200 K": 0.141, "250 K": 0.143, "300 K": 0.144, "400 K": 0.145, "500 K": 0.146, "600 K": 0.146}}, "dielectric_response": {"method": "Perturbation theory in r²SCAN+rVV10 by our DFT code, on one shifted k-point, with the ions' part from the harmonic modes at Γ. One soft mode can dominate that part in a cell.", "known_error": "These weren't checked against measurements, and defect levels in a quenched cell's gap can inflate them. In 99 chalcogenide cells the electronic constant was a median 6% above that of a method in VASP, and the static one 9%.", "electronic_dielectric_constant": 8.0, "static_dielectric_constant": 13.7, "mean_born_charges_e": {"Ge": 2.26, "S": -1.83, "Sb": 2.4, "Se": -1.66}}, "run_times": ["r²SCAN+rVV10 relaxation, perturbation theory with a field and Allen–Feldman sums in our DFT code (97 atoms): 1,062 s on 16 vCPUs (AMD EPYC)."]}